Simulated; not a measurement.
{"formula": "C14H14Cl2N2O4", "space_group": "P-1", "property": "Bader charges", "method": {"name": "r²SCAN+rVV10, with Bader's analysis of the density", "program": "our DFT code", "known_error": "In our tests on over 100 crystals, our DFT code's and VASP's mean charges of an element differed by 0.01 e in the median, and by about 0.3 e at most, in perchlorates, where our DFT code's match a calculation with all the electrons."}, "notes": ["Sites are numbered by element in the order of the structure's list, and are given only where an element's atoms differ by 0.05 e or more.", "A Bader charge is not an oxidation state: in a salt it's usually smaller, and in an alloy it also counts how the atoms share the space.", "Our own script averages the atoms' charges, and gives any maximum of the density on a bond between two like atoms of a non-metal or metalloid to those atoms.", "The remaining notes are on the crystal's structure and ground state.", "In a crystal of molecules, the gap in r²SCAN+rVV10 was typically 35 to 45% narrower than by G₀W₀ in our tests."], "caution": "The crystal's structure or ground state is in some doubt; see the notes after the results.", "structure": {"cell": {"a": 4.746, "b": 9.518, "c": 16.595, "alpha": 105.3, "beta": 96.33, "gamma": 92.22}, "sites": [["C", "2i", 0.0135, 0.1938, 0.3446], ["C", "2i", 0.0154, 0.8705, 0.8803], ["C", "2i", 0.0554, 0.2823, 0.496], ["C", "2i", 0.0165, 0.6956, 0.255], ["C", "2i", 0.1362, 0.2919, 0.4194], ["C", "2i", 0.1475, 0.2195, 0.2708], ["C", "2i", 0.1517, 0.8256, 0.5041], ["C", "2i", 0.1935, 0.9135, 0.6557], ["C", "2i", 0.2286, 0.6075, 0.2912], ["C", "2i", 0.2766, 0.9224, 0.5793], ["C", "2i", 0.3041, 0.3727, 0.3073], ["C", "2i", 0.3552, 0.3954, 0.4025], ["C", "2i", 0.4052, 0.7494, 0.9419], ["C", "2i", 0.4503, 0.245, 0.971], ["H", "2i", -0.1206, 0.6259, 0.2012], ["H", "2i", 0.1167, 0.2529, 0.6976], ["H", "2i", 0.1537, 0.3565, 0.5548], ["H", "2i", 0.1992, 0.7163, 0.8015], ["H", "2i", 0.1861, 0.9201, 1.0041], ["H", "2i", 0.218, 0.8344, 0.445], ["H", "2i", 0.2876, 0.9896, 0.7143], ["H", "2i", 0.3054, 0.1401, 0.2527], ["H", "2i", 0.339, 0.5094, 0.4361], ["H", "2i", 0.3468, 0.1367, 0.9404], ["H", "2i", 0.4384, 1.0054, 0.5785], ["H", "2i", 0.3902, 0.7326, 0.0675], ["H", "2i", 0.497, 0.3862, 0.2795], ["H", "2i", 0.4294, 0.6329, 0.5799], ["O", "2i", 0.1097, 0.4749, 0.2853], ["O", "2i", 0.1705, 0.0424, 0.103], ["O", "2i", 0.4537, 0.6619, 0.8775], ["O", "2i", 0.5301, 0.3511, 0.6782], ["N", "2i", 0.0508, 0.7911, 0.8031], ["N", "2i", 0.211, 0.853, 0.9457], ["Cl", "2i", 0.1929, 0.3747, 0.9741], ["Cl", "2i", 0.1906, 0.8348, 0.2215]], "relaxed_in": "r²SCAN+rVV10", "starting_structure": "a measured one from the Crystallography Open Database"}, "values": {"mean_charges_e": {"C": 0.43, "H": 0.14, "O": -1.21, "N": -1.32, "Cl": -0.26}, "charges_of_unlike_sites_e": {"C1": -0.05, "C2": 1.99, "C3": -0.04, "C4": 0.09, "C5": -0.04, "C6": 0.41, "C7": -0.04, "C8": -0.04, "C9": 1.68, "C10": -0.03, "C11": 0.44, "C12": 0.0, "C13": 1.55, "C14": 0.08, "H1": 0.12, "H2": 0.14, "H3": 0.07, "H4": 0.5, "H5": 0.52, "H6": 0.05, "H7": 0.06, "H8": 0.09, "H9": 0.05, "H10": 0.1, "H11": 0.05, "H12": 0.13, "H13": 0.07, "H14": 0.05, "O1": -1.15, "O2": -1.26, "O3": -1.22, "O4": -1.23}, "mean_basin_volumes_Å3": {"C": 8.6, "H": 5.7, "O": 16.8, "N": 13.3, "Cl": 28.9}}, "ground_state": {"method": "r²SCAN+rVV10", "program": "our DFT code", "energy_above_hull_meV_per_atom": 246, "magnetic_order": "none"}, "notes_on_the_results": {"notes": ["The remaining notes are on the crystal's structure and ground state.", "The crystal's relaxation moved far from the starting structure.", "Its volume ends 7% smaller than in the measured structure from which it began. The calculation leaves out thermal and zero-point expansion."]}, "run_times": {"this_property": ["Our DFT code, r²SCAN+rVV10 single point with Bader charges (72 atoms, 56 k-points): 33 s on 16 vCPUs (AMD EPYC)."]}}